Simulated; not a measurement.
{"formula": "VOSe", "space_group": "P3m1", "property": "band gap", "method": {"name": "HSE06, without phonons or spin–orbit coupling", "program": "dft", "known_error": "In our tests HSE06 left no gap in two magnets that are measured to have one of about 1 eV or more."}, "notes": ["The calculation keeps the crystal's symmetry, so it could miss a gap that needs orbitals or charges to order, or atoms to pair.", "The remaining notes are on the crystal's structure and ground state.", "Without a U, r²SCAN+rVV10 can turn an insulating oxide or halide with moments into a metal.", "r²SCAN+rVV10 can give a metal moments that are too large, or that the real one lacks, and can choose the wrong order."], "values": {"band_gap_eV": 0.0}, "structure": {"cell": {"a": 3.14, "c": 5.467}, "sites": [["V", "1a", 0, 0, 0], ["O", "1b", "1/3", "2/3", 0.1269], ["Se", "1c", "2/3", "1/3", 0.6755]], "relaxed_in": "r²SCAN+rVV10", "starting_structure": "a calculated one from the Alexandria database"}, "ground_state": {"method": "r²SCAN+rVV10", "program": "dft", "energy_above_hull_meV_per_atom": 184, "band_gap_eV": 0.0, "magnetic_order": "ferromagnetic"}, "notes_on_the_results": {"notes": ["Neither spin has a gap at the Fermi level in HSE06."]}, "run_times": {"this_property": ["HSE06 single point with band energies, 2 runs (3 atoms, 375 k-points, bands at 5 k-points, spin-polarised): 34 to 37 s each on 16 vCPUs (AMD EPYC).", "PBEsol+U single point, 2 runs (3 atoms, 75 k-points, spin-polarised): 4 to 5 s each on 4 vCPUs (AMD EPYC).", "PBEsol+U search for the lowest filling of the orbitals (3 atoms, 75 k-points, spin-polarised, light settings): 19 s on 4 vCPUs (AMD EPYC).", "Together these used 21 vCPU-minutes."]}}